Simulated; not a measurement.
{"formula": "IrPdZnSn", "space_group": "I-4m2", "property": "relaxed structure and formation energy", "method": {"name": "r²SCAN", "program": "our DFT code", "known_error": "On alloys and other crystals with few anions or none in our tests, it missed measured formation enthalpies by 0.05 eV per atom and volumes by 1.5% on average. Its competing phases and elements may have used any of our builds. Put on one zero, their energies agreed within 0.13 meV per atom in nine of ten, but about one magnetic run in fifty ended in another state."}, "notes": ["A learned potential took the relaxation's first steps, and DFT finished it. No distortion of lower symmetry was looked for, except any that an order of spins or orbitals brings, so the crystal may be unstable against one.", "The values with spin–orbit coupling rest on a further run, with no atom moved. All the others leave it out. In our tests on six compounds, our DFT code and VASP differed by 0.01 eV per atom on average in the coupling's effect on the formation energy.", "The hull is built from a list of measured and predicted phases of these elements, in the same method. Most of those were relaxed by a learned potential and then loosely by DFT, which in a few left the potential's cell as it was.", "In our tests the cohesive energies of 22 transition metals missed by 0.4 eV per atom on average, and a compound carries its elements' errors in proportion.", "The states at the Fermi level are averaged over about 0.1 eV.", "Our list of phases has no other structure of this formula, so none was compared.", "r²SCAN puts grey tin, the reference for Sn, about 0.1 eV per atom too far below white tin, the metal (against the real difference in Mehl et al., arXiv:2010.07168). So a metal's formation energy can be about 0.1 eV too high for each Sn atom, as our fit to measured intermetallics also finds, with a wide scatter. That changes its energy above the hull only where elemental Sn is a competing phase."], "values": {"formation_energy_eV_per_atom": -0.313, "energy_above_hull_meV_per_atom": 111, "cohesive_energy_eV_per_atom": 4.3, "band_gap_eV": 0.0, "states_at_fermi_level_per_eV_per_atom": 0.31, "unenhanced_sommerfeld_coefficient_mJ_per_K2_per_mol_of_atoms": 0.72, "density_g_per_cm3": 12.89, "volume_Å3_per_atom": 15.55, "magnetic_order": "none", "formation_energy_with_spin_orbit_eV_per_atom": -0.298, "band_gap_with_spin_orbit_eV": 0.0, "states_at_fermi_level_with_spin_orbit_per_eV_per_atom": 0.31, "dimensions_of_bonding": 3, "is_polar": false, "nearest_neighbours_Å": {"Ir–Sn": 2.75, "Ir–Zn": 2.75, "Pd–Zn": 2.75}, "neighbours": {"Ir": "4 Zn at 2.75 Å, 4 Sn at 2.75 Å and 4 Pd at 2.94 Å [cuboctahedron]", "Pd": "4 Zn at 2.75 Å, 4 Sn at 2.75 Å and 4 Ir at 2.94 Å [cuboctahedron]", "Zn": "4 Ir at 2.75 Å, 4 Pd at 2.75 Å and 4 Sn at 2.94 Å [cuboctahedron]", "Sn": "4 Ir at 2.75 Å, 4 Pd at 2.75 Å and 4 Zn at 2.94 Å [cuboctahedron]"}, "lowest_mixture_of_other_formulas": [{"formula": "IrSn", "space_group": "P6_3/mmc", "share_of_atoms": 0.5, "formation_energy_eV_per_atom": -0.253, "structure_is_from": "the Materials Project"}, {"formula": "PdZn", "space_group": "P4/mmm", "share_of_atoms": 0.5, "formation_energy_eV_per_atom": -0.596, "structure_is_from": "the Materials Project"}], "energy_above_that_mixture_meV_per_atom": 111}, "structure": {"cell": {"a": 4.158, "c": 7.194}, "sites": [["Ir", "2a", 0, 0, 0], ["Pd", "2b", 0, 0, 0.5], ["Zn", "2c", 0, 0.5, 0.25], ["Sn", "2d", 0, 0.5, 0.75]], "relaxed_in": "r²SCAN", "before_relaxation": {"source": "a calculated one from the Alexandria database", "space_group": "I-4m2", "cell": {"a": 4.219, "c": 7.198}, "sites": [["Ir", "2a", 0, 0, 0], ["Pd", "2b", 0, 0, 0.5], ["Zn", "2c", 0, 0.5, 0.25], ["Sn", "2d", 0, 0.5, 0.75]]}}, "notes_on_the_results": {"notes": ["The formation energy is relative to fcc Ir, fcc Pd (ferromagnetic in r²SCAN, unlike the real metal; the moments lower that metal by about 10 meV per Pd atom), hcp Zn and grey Sn.", "No lower state came from starting with parallel spins."]}, "run_times": {"relaxation_and_ground_state": ["The learned potential PET-MAD, first guess at the structure, which DFT may not use (4 atoms): 11 s on 4 vCPUs (AMD EPYC).", "Our DFT code, r²SCAN single point, 4 runs (4 atoms): from 8 s (144 k-points, spin-polarised) to 14 s (600 k-points, spin-polarised, light settings) on 4 vCPUs (Intel Xeon), summing to 45 s.", "Our DFT code, r²SCAN relaxation (4 atoms, 600 k-points, 5 steps): 20 s on 4 vCPUs (Intel Xeon).", "Our DFT code, r²SCAN relaxation (4 atoms, 3,456 k-points, 5 steps): 16 s on 16 vCPUs (Intel Xeon).", "Our DFT code, r²SCAN single point with band energies (4 atoms, 800 k-points, bands at 301 k-points): 18 s on 4 vCPUs (Intel Xeon).", "Our DFT code, r²SCAN single point with density of states (4 atoms, 14×14×14 k-mesh): 27 s on 4 vCPUs (Intel Xeon).", "Our DFT code, r²SCAN+SOC single point with density of states (4 atoms, 14×14×14 k-mesh): 17 s on 16 vCPUs (AMD EPYC).", "Together these used 17 vCPU-minutes."]}}